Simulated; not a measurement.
{"material": "amorphous Si₀.₈Al₀.₂O₁.₃₈N₀.₃₅ on monolayer MoS₂", "family": "amorphous insulators on monolayer channels", "design": {"channel": "MoS2", "host": "Si", "guest": "Al", "share": 0.2, "nitrogen": 0.2}, "what": "one periodic stack of amorphous Si₀.₈Al₀.₂O₁.₃₈N₀.₃₅ and monolayer MoS₂, with two interfaces", "formula": "Al10Mo12H8N18O72S24Si40", "method": "A stack is periodic, with one perfect trigonal prismatic sheet of 12 formula units between the two faces of a film of the insulator. The film was melted and quenched alone by the learned potential PET-MAD, with every mass set to 25 u, and four hydrogens on each face, which extra anions balance (two H₂O in an oxide). Restraints kept it within 21 Å, the anions apart, and each hydrogen on an anion near its face. That potential, with D3's dispersion, laid the sheet on the film and set the stack's height. Then r²SCAN+rVV10 relaxed its atoms for up to about eight steps at Γ, and r²SCAN at one other k-point lined up the sheet and the film's middle by the potentials at their atoms. The insulator's edges are medians over 6 cells of the glass alone, which PET-MAD quenched and r²SCAN relaxed. They are from PBE0 with 1/ε∞ of exact exchange, in one snapshot of PET-MAD's zero-point and 300 K vibrations. The sheet is cut from the 2H crystal, as r²SCAN+rVV10 relaxes that. Its edges are the free sheet's in HSE06, each moved as spin–orbit coupling moves r²SCAN's. The code is our DFT code, but for the crystal, the spin–orbit shifts and the glass's ε∞, which are VASP's.", "check_against_measurements": {"summary": "This method failed its check, against 20 barriers for holes by photoemission on MoS₂ and WS₂ of one or more layers. A change of insulator was 1.31 eV off (root mean square), where 0.5 was allowed and predicting no change gives 1.28. The values were 1.0 eV off, and the worst, one each of TiO₂ and ZnO, 2.5 eV. Three changes of channel on silica were 0.95 eV off, against 0.57. Six conduction edges by internal photoemission were from 0.4 eV too low to 1.4 eV too high. These figures are from before hydrogen was tethered to the anions in the melt. The channel's gap, which the barrier for electrons subtracts, is unchecked, as are the density, the permittivity and the bonds.", "properties": {}}, "caveats": ["The barriers rest on the dipoles of the film's faces, which the potential and the assumed amount of hydrogen set, and the standard errors leave that out. The potential feels no long-range field, and nothing keeps a film unpolarised. So a stack's barriers are for the film's middle, between faces whose own can differ by 2 eV. An insulator that is grown on a sheet may meet it quite differently, and its screening of the sheet's gap isn't included.", "A stack has a gap if r²SCAN gives it over 0.3 eV at its one k-point. The others are averaged in, and the mean is unsound if they are the majority.", "By our own rule, a cell is partly crystallised if its cations' strongest Bragg peak is over half a perfect crystal's. Glassy ones have 0.15 to 0.4 of it, and some lie between.", "The hybrid's gaps of these glasses can miss those of real films by about 2 eV either way. Silica's is 9.9 eV against a measured 8.9 (Afanas'ev and Stesmans, 2000).", "The quick quench leaves defects in some films, such as molecules of water, or silicon with under four anions."], "against_photoemission": "This very pair wasn't compared. In the check's SiO₂ on monolayer MoS₂, the insulator's conduction edge over the channel's valence edge is 1.41 eV above one group's measured value. In the check's SiO₂ on multilayer MoS₂, the insulator's conduction edge over the channel's valence edge is 0.97 eV above one group's measured value. Nitrogen moves the valence edge, and this design may miss by another amount.", "this_stack": {"electron_barrier_ev": 2.47, "hole_barrier_ev": 2.923, "r2scan_gap_at_one_k_point_ev": 0.244}, "mean_of_all_stacks": {"electron_barrier_ev": 2.492, "hole_barrier_ev": 2.9, "percent_with_a_gap": 87.5}, "partly_crystallised": false, "strongest_bragg_peak_of_the_cations": 0.202, "closest_pair_across_without_hydrogen": {"atoms": "S–Al", "angstrom": 2.58}, "hydrogens_on_no_anion": 0, "oxygens_with_two_or_more_hydrogens": 0, "silicons_with_under_four_anions": 3, "quench_ps": 13.8, "structure_from_learned_potential": {"lattice_angstrom": [[11.0, 0.0, 0.0], [-5.5, 9.526, 0.0], [0.0, 0.0, 27.479]], "sites_fractional": [["Mo", 0.1623, 0.6646, 0.0586], ["S", 0.8296, 0.332, 0.0016], ["S", 0.8313, 0.3318, 0.1147], ["Mo", 0.3281, 0.997, 0.0585], ["S", 0.9964, 0.6651, 0.0018], ["S", 0.9958, 0.6648, 0.1153], ["Mo", 0.1619, 0.1644, 0.0575], ["S", 0.8292, 0.8312, 0.0018], ["S", 0.8296, 0.8324, 0.1147], ["Mo", 0.3289, 0.4997, 0.0579], ["S", 0.9954, 0.1651, 0.0014], ["S", 0.9967, 0.1655, 0.1145], ["Mo", 0.4959, 0.8319, 0.0588], ["S", 0.1624, 0.4993, 0.0017], ["S", 0.1622, 0.4981, 0.1147], ["Mo", 0.4956, 0.3319, 0.0579], ["S", 0.1627, 0.997, 0.0016], ["S", 0.1625, 0.999, 0.1149], ["Mo", 0.6627, 0.6655, 0.0586], ["S", 0.3294, 0.3328, 0.0012], ["S", 0.3276, 0.3329, 0.1131], ["Mo", 0.8302, 0.9985, 0.058], ["S", 0.4968, 0.6664, 0.0021], ["S", 0.4955, 0.6648, 0.1157], ["Mo", 0.6633, 0.1652, 0.0582], ["S", 0.329, 0.8312, 0.0022], ["S", 0.3283, 0.8312, 0.1152], ["Mo", 0.8297, 0.4985, 0.0583], ["S", 0.4953, 0.1641, 0.0019], ["S", 0.4943, 0.1632, 0.115], ["Mo", 0.996, 0.8313, 0.0584], ["S", 0.663, 0.4995, 0.0018], ["S", 0.6622, 0.4981, 0.1146], ["Mo", 0.9968, 0.3319, 0.058], ["S", 0.6626, 0.9983, 0.0016], ["S", 0.6655, 1.0, 0.1143], ["O", 0.0835, 0.2121, 0.5858], ["O", 0.736, 0.488, 0.7322], ["Si", 0.677, 0.4118, 0.253], ["O", 0.4586, 0.9756, 0.7757], ["N", 0.6468, 0.4984, 0.6502], ["Al", 0.8061, 0.4773, 0.7893], ["N", 0.1455, 0.1862, 0.4925], ["Al", 0.9067, 0.4645, 0.5554], ["O", 0.9501, 0.5257, 0.4795], ["Si", 0.6849, 0.5694, 0.594], ["Si", 0.5124, 0.8421, 0.2612], ["Si", 0.1214, 0.3153, 0.471], ["O", 0.428, 0.4685, 0.3677], ["O", 0.2602, 0.4104, 0.4351], ["Si", 0.6623, 0.0507, 0.3286], ["O", 0.4345, 0.9228, 0.4241], ["Si", 0.8608, 0.7227, 0.3728], ["Si", 0.9221, 0.9056, 0.2814], ["Si", 0.5979, 0.4897, 0.7074], ["O", 0.3992, 0.6779, 0.4089], ["O", 0.3837, 0.6256, 0.6975], ["Si", 0.4843, 0.0385, 0.6426], ["O", 0.1611, 0.4305, 0.6512], ["O", 0.455, 0.3389, 0.7226], ["Si", 0.3285, 0.9987, 0.7929], ["N", 0.2841, 0.5308, 0.88], ["Si", 0.59, 0.2093, 0.851], ["O", 0.657, 0.2941, 0.2135], ["Si", 0.8103, 0.1773, 0.4283], ["Al", 0.4275, 0.2772, 0.7908], ["N", 0.3926, 0.0683, 0.2595], ["O", 0.5298, 0.5865, 0.4588], ["O", 0.2706, 0.197, 0.3993], ["Si", 0.4063, 0.7845, 0.4521], ["N", 0.8387, 0.5466, 0.3822], ["O", 0.6258, 0.8991, 0.306], ["O", 0.4742, 0.9288, 0.6827], ["N", 0.9893, 0.2636, 0.4284], ["Si", 0.3861, 0.2279, 0.266], ["O", 0.5881, 0.6087, 0.7375], ["O", 0.5584, 0.5099, 0.5525], ["Si", 0.7893, 0.1411, 0.5934], ["Si", 0.5558, 0.9626, 0.7344], ["O", 0.5244, 0.7012, 0.2427], ["O", 0.796, 0.523, 0.5749], ["O", 0.7244, 0.1569, 0.2796], ["O", 0.7619, 0.1066, 0.3737], ["N", 0.6377, 0.1286, 0.6143], ["Al", 0.695, 0.7045, 0.2563], ["O", 0.1474, 0.3242, 0.3487], ["Al", 0.3086, 0.9636, 0.4138], ["O", 0.1238, 0.4426, 0.5021], ["O", 0.3703, 0.3738, 0.8211], ["O", 0.1934, 0.1926, 0.6792], ["O", 0.7988, 0.7575, 0.3134], ["O", 0.7634, 0.0455, 0.4627], ["O", 0.6854, 0.5536, 0.2358], ["O", 0.8979, 0.388, 0.7861], ["O", 0.1388, 0.3826, 0.8027], ["Si", 0.5617, 0.4038, 0.5113], ["Al", 0.8067, 0.4899, 0.6708], ["O", 0.9799, 0.2619, 0.7259], ["O", 0.2232, 0.6975, 0.652], ["N", 0.3681, 0.0991, 0.6566], ["O", 0.8615, 0.2863, 0.5613], ["N", 0.9467, 0.3793, 0.341], ["O", 0.4248, 0.3136, 0.4761], ["N", 0.2434, 0.9207, 0.3519], ["N", 0.3053, 0.1093, 0.7577], ["O", 0.2423, 0.1016, 0.5669], ["Al", 0.5848, 0.1211, 0.2315], ["N", 0.7473, 0.9857, 0.5596], ["O", 0.5166, 0.05, 0.3374], ["O", 0.5839, 0.838, 0.7484], ["Si", 0.6519, 0.9711, 0.5071], ["O", 0.1951, 0.8538, 0.8091], ["Si", 0.1047, 0.1114, 0.5505], ["Si", 0.8053, 0.4641, 0.4402], ["O", 0.9752, 0.9526, 0.5526], ["O", 0.1158, 0.5351, 0.4096], ["Si", 0.0371, 0.3978, 0.7638], ["O", 0.5407, 0.3318, 0.2899], ["O", 0.3596, 0.2682, 0.2127], ["O", 0.7514, 0.7414, 0.5983], ["O", 0.5254, 0.8141, 0.4918], ["O", 0.8261, 0.4429, 0.2811], ["O", 0.3654, 0.8169, 0.285], ["O", 0.5713, 0.2873, 0.5414], ["O", 0.9624, 0.6352, 0.6604], ["Si", 0.7029, 0.6674, 0.462], ["N", 0.7813, 0.7598, 0.4135], ["Si", 0.0577, 0.7447, 0.8431], ["Si", 0.0759, 0.8141, 0.3319], ["O", 0.8214, 0.8699, 0.2349], ["O", 0.8822, 0.1551, 0.6454], ["Si", 0.367, 0.954, 0.3103], ["N", 0.0653, 0.8851, 0.2755], ["Si", 0.2627, 0.0076, 0.6071], ["Si", 0.2981, 0.4697, 0.8242], ["Si", 0.1134, 0.5609, 0.4692], ["Si", 0.8058, 0.8632, 0.5569], ["N", 0.7029, 0.507, 0.4725], ["N", 0.1582, 0.1608, 0.8927], ["Si", 0.9183, 0.5144, 0.3355], ["Si", 0.8375, 0.2174, 0.6949], ["O", 0.1298, 0.8561, 0.6137], ["O", 0.5767, 0.0615, 0.5085], ["O", 0.0531, 0.658, 0.3165], ["O", 0.0221, 0.844, 0.8777], ["Si", 0.091, 0.6929, 0.6236], ["Si", 0.4138, 0.5419, 0.4187], ["O", 0.3941, 0.6134, 0.7936], ["Al", 0.0965, 0.2542, 0.6474], ["O", 0.7482, 0.7749, 0.5072], ["Si", 0.0555, 0.3831, 0.3832], ["O", 0.2469, 0.7154, 0.4766], ["O", 0.1072, 0.6614, 0.879], ["Si", 0.3186, 0.1753, 0.7013], ["O", 0.0304, 0.2851, 0.26], ["Si", 0.4833, 0.6699, 0.7444], ["O", 0.4155, 0.1225, 0.8378], ["O", 0.0655, 0.6021, 0.5745], ["O", 0.5524, 0.9534, 0.2182], ["O", 0.9177, 0.6415, 0.8126], ["Si", 0.2783, 0.1823, 0.4602], ["Al", 0.8929, 0.3092, 0.2811], ["O", 0.6213, 0.3429, 0.8122], ["Si", 0.2217, 0.5708, 0.6822], ["Al", 0.547, 0.1318, 0.5576], ["Si", 0.2966, 0.3122, 0.359], ["O", 0.1293, 0.5395, 0.7322], ["O", 0.7621, 0.2973, 0.4344], ["O", 0.2642, 0.03, 0.4616], ["Si", 0.0979, 0.2197, 0.2958], ["O", 0.3919, 0.982, 0.5871], ["O", 0.9758, 0.0587, 0.3069], ["O", 0.7036, 0.1057, 0.7262], ["O", 0.8247, 0.345, 0.6755], ["N", 0.0553, 0.1455, 0.883], ["N", 0.2654, 0.2405, 0.3009], ["H", 0.4941, 0.6715, 0.2085], ["H", 0.3967, 0.2531, 0.1828], ["H", 0.3195, 0.0095, 0.2334], ["H", 0.051, 0.8193, 0.2472], ["H", 0.9411, 0.8486, 0.8674], ["H", 0.1723, 0.6279, 0.8719], ["H", 0.2243, 0.4621, 0.9061], ["H", 0.3744, 0.6055, 0.8953]]}, "structure_after_r2scan": {"lattice_angstrom": [[11.0, 0.0, 0.0], [-5.5, 9.526, 0.0], [0.0, 0.0, 27.479]], "sites_fractional": [["Mo", 0.2332, 0.6379, 0.066], ["S", 0.9019, 0.3053, 0.0089], ["S", 0.903, 0.3076, 0.1258], ["Mo", 0.3986, 0.9681, 0.0667], ["S", 0.0671, 0.6371, 0.009], ["S", 0.0678, 0.6377, 0.1235], ["Mo", 0.2346, 0.1379, 0.0651], ["S", 0.9026, 0.8066, 0.009], ["S", 0.9014, 0.8045, 0.1225], ["Mo", 0.4036, 0.4743, 0.0644], ["S", 0.0668, 0.1387, 0.0093], ["S", 0.0689, 0.1367, 0.1233], ["Mo", 0.5663, 0.8054, 0.0657], ["S", 0.2312, 0.4696, 0.0094], ["S", 0.2356, 0.4715, 0.1228], ["Mo", 0.5724, 0.3074, 0.0656], ["S", 0.2352, 0.9707, 0.0089], ["S", 0.2336, 0.9725, 0.1233], ["Mo", 0.7355, 0.6381, 0.0651], ["S", 0.4039, 0.3055, 0.0082], ["S", 0.4046, 0.3075, 0.1187], ["Mo", 0.9021, 0.9726, 0.0661], ["S", 0.5695, 0.6411, 0.0081], ["S", 0.5683, 0.6394, 0.1221], ["Mo", 0.7421, 0.1433, 0.0676], ["S", 0.3993, 0.8044, 0.0091], ["S", 0.3985, 0.801, 0.1228], ["Mo", 0.9016, 0.4701, 0.0664], ["S", 0.5706, 0.1365, 0.0108], ["S", 0.5688, 0.1395, 0.1246], ["Mo", 0.0689, 0.805, 0.0659], ["S", 0.7372, 0.4716, 0.0083], ["S", 0.7367, 0.4747, 0.1224], ["Mo", 0.0639, 0.3027, 0.0669], ["S", 0.7358, 0.9741, 0.0097], ["S", 0.7357, 0.9704, 0.1232], ["O", 0.0616, 0.2178, 0.5827], ["O", 0.7181, 0.4969, 0.7313], ["Si", 0.6472, 0.4292, 0.2546], ["O", 0.4335, 0.9785, 0.7724], ["N", 0.6325, 0.5093, 0.6488], ["Al", 0.7839, 0.4848, 0.7891], ["N", 0.127, 0.1924, 0.4892], ["Al", 0.8936, 0.4771, 0.5529], ["O", 0.936, 0.5345, 0.478], ["Si", 0.6729, 0.5822, 0.5927], ["Si", 0.4974, 0.8617, 0.2586], ["Si", 0.1036, 0.3208, 0.4651], ["O", 0.4112, 0.4763, 0.364], ["O", 0.2474, 0.4173, 0.4322], ["Si", 0.6518, 0.0791, 0.3213], ["O", 0.4172, 0.9327, 0.4197], ["Si", 0.846, 0.7254, 0.3701], ["Si", 0.8987, 0.905, 0.2818], ["Si", 0.58, 0.497, 0.7059], ["O", 0.3832, 0.686, 0.4051], ["O", 0.3572, 0.6226, 0.6987], ["Si", 0.4669, 0.0447, 0.6397], ["O", 0.1355, 0.4339, 0.6505], ["O", 0.4381, 0.3434, 0.7197], ["Si", 0.3052, 0.0038, 0.7899], ["N", 0.2655, 0.5178, 0.8828], ["Si", 0.566, 0.2176, 0.8502], ["O", 0.6254, 0.3162, 0.2138], ["Si", 0.7936, 0.1857, 0.4236], ["Al", 0.4069, 0.28, 0.7879], ["N", 0.3742, 0.082, 0.2533], ["O", 0.5167, 0.5957, 0.4541], ["O", 0.2679, 0.2071, 0.4003], ["Si", 0.3889, 0.7941, 0.4474], ["N", 0.8336, 0.5559, 0.3809], ["O", 0.6118, 0.9214, 0.3028], ["O", 0.4537, 0.9327, 0.6795], ["N", 0.9721, 0.2698, 0.4221], ["Si", 0.3659, 0.2368, 0.2652], ["O", 0.565, 0.6112, 0.7373], ["O", 0.5466, 0.5216, 0.5513], ["Si", 0.7744, 0.1513, 0.5912], ["Si", 0.5322, 0.9651, 0.7317], ["O", 0.4988, 0.7119, 0.2463], ["O", 0.7853, 0.5388, 0.5729], ["O", 0.717, 0.1795, 0.2722], ["O", 0.7442, 0.1243, 0.3687], ["N", 0.6207, 0.1333, 0.612], ["Al", 0.6677, 0.7125, 0.2561], ["O", 0.1311, 0.3246, 0.3472], ["Al", 0.2984, 0.9839, 0.4091], ["O", 0.1043, 0.4459, 0.4972], ["O", 0.3489, 0.3761, 0.8177], ["O", 0.1756, 0.2002, 0.6755], ["O", 0.7748, 0.7556, 0.3131], ["O", 0.7464, 0.0535, 0.4583], ["O", 0.6355, 0.5581, 0.2328], ["O", 0.874, 0.3944, 0.7866], ["O", 0.1165, 0.39, 0.8038], ["Si", 0.5502, 0.4139, 0.5111], ["Al", 0.79, 0.4977, 0.6703], ["O", 0.9557, 0.2662, 0.7276], ["O", 0.2042, 0.7029, 0.6526], ["N", 0.3518, 0.1072, 0.6535], ["O", 0.846, 0.2983, 0.5602], ["N", 0.9378, 0.3895, 0.3279], ["O", 0.408, 0.3223, 0.4791], ["N", 0.2295, 0.9364, 0.3477], ["N", 0.283, 0.1141, 0.7543], ["O", 0.2229, 0.109, 0.5645], ["Al", 0.5826, 0.1432, 0.2185], ["N", 0.7324, 0.9966, 0.556], ["O", 0.5039, 0.0745, 0.3318], ["O", 0.5582, 0.8398, 0.747], ["Si", 0.6363, 0.9814, 0.5031], ["O", 0.1714, 0.8628, 0.808], ["Si", 0.0855, 0.1188, 0.5472], ["Si", 0.7926, 0.4738, 0.4378], ["O", 0.9575, 0.9591, 0.5493], ["O", 0.0939, 0.5362, 0.4045], ["Si", 0.0132, 0.4029, 0.765], ["O", 0.5141, 0.3423, 0.2921], ["O", 0.3252, 0.2933, 0.2181], ["O", 0.7372, 0.754, 0.5969], ["O", 0.5079, 0.8254, 0.4877], ["O", 0.7925, 0.4879, 0.284], ["O", 0.3494, 0.8348, 0.2814], ["O", 0.5621, 0.2998, 0.5422], ["O", 0.9455, 0.6428, 0.6594], ["Si", 0.6891, 0.6752, 0.4597], ["N", 0.7786, 0.7702, 0.4132], ["Si", 0.0417, 0.7388, 0.841], ["Si", 0.0637, 0.8209, 0.328], ["O", 0.7971, 0.8774, 0.2363], ["O", 0.8658, 0.1639, 0.6442], ["Si", 0.3542, 0.9751, 0.3048], ["N", 0.0405, 0.8853, 0.2721], ["Si", 0.246, 0.0155, 0.6042], ["Si", 0.2766, 0.4707, 0.8246], ["Si", 0.0958, 0.5647, 0.4639], ["Si", 0.788, 0.872, 0.5542], ["N", 0.6875, 0.5139, 0.4707], ["N", 0.173, 0.159, 0.8951], ["Si", 0.901, 0.521, 0.3292], ["Si", 0.8178, 0.2226, 0.6942], ["O", 0.1146, 0.8639, 0.6123], ["O", 0.564, 0.0748, 0.5052], ["O", 0.0441, 0.667, 0.3148], ["O", 0.024, 0.8223, 0.8871], ["Si", 0.075, 0.7006, 0.6229], ["Si", 0.3981, 0.5502, 0.4148], ["O", 0.3734, 0.6177, 0.7952], ["Al", 0.076, 0.2594, 0.6441], ["O", 0.7261, 0.7809, 0.5054], ["Si", 0.0324, 0.3872, 0.3749], ["O", 0.2291, 0.7189, 0.4717], ["O", 0.0892, 0.6282, 0.8578], ["Si", 0.2997, 0.1816, 0.6982], ["O", 0.0261, 0.2611, 0.2557], ["Si", 0.4592, 0.671, 0.7451], ["O", 0.3941, 0.1287, 0.8344], ["O", 0.0521, 0.611, 0.5737], ["O", 0.5406, 0.9675, 0.2145], ["O", 0.8917, 0.6485, 0.8139], ["Si", 0.2661, 0.1898, 0.4608], ["Al", 0.9035, 0.3189, 0.2617], ["O", 0.599, 0.3493, 0.8105], ["Si", 0.1969, 0.5728, 0.6824], ["Al", 0.532, 0.14, 0.5552], ["Si", 0.2823, 0.316, 0.3586], ["O", 0.1036, 0.5427, 0.732], ["O", 0.7476, 0.3067, 0.4325], ["O", 0.2554, 0.0385, 0.4613], ["Si", 0.0811, 0.2048, 0.2979], ["O", 0.3753, 0.9901, 0.5841], ["O", 0.9551, 0.0485, 0.3136], ["O", 0.6812, 0.1075, 0.7239], ["O", 0.8032, 0.35, 0.6755], ["N", 0.0741, 0.127, 0.8762], ["N", 0.2438, 0.2242, 0.3054], ["H", 0.4416, 0.6507, 0.2199], ["H", 0.3692, 0.3026, 0.1862], ["H", 0.3017, 0.0243, 0.227], ["H", 0.0271, 0.8206, 0.2436], ["H", 0.9343, 0.8168, 0.8896], ["H", 0.177, 0.6456, 0.8713], ["H", 0.178, 0.4533, 0.9017], ["H", 0.3494, 0.5613, 0.9052]]}, "definitions": "The barrier for holes is the channel's valence edge less the insulator's, and that for electrons is the insulator's conduction edge less the channel's. By our own rule, the glass's valence edge passes over one filled level for every 20 anions, which in oxides usually puts it 0.2 to 0.7 eV under the highest, and with nitrogen can put it further. Its conduction edge passes over up to as many empty levels that are spread over fewer than ten atoms.", "run_times": ["r²SCAN and HSE06 on the channel in our DFT code, 2 runs (3 to 12 atoms): 8 to 30 s each on 16 vCPUs (AMD EPYC, Intel Xeon).", "melt, quench and vibrations of the glass with PET-MAD, 6 runs (120 atoms): 2,501 to 3,074 s each on 4 vCPUs (AMD EPYC).", "r²SCAN relaxation of the glass in our DFT code, 6 runs (120 atoms): 108 to 483 s each on 16 vCPUs (AMD EPYC, Intel Xeon).", "levels of the glass in our DFT code, once with HSE06 and twice with dielectric-dependent PBE0, 6 runs (120 atoms): 172 to 740 s each on 16 vCPUs (AMD EPYC, Intel Xeon).", "melt and quench of the film with PET-MAD, 16 runs (148 atoms): 1,527 to 3,148 s each on 4 vCPUs (AMD EPYC, Intel Xeon).", "relaxation of the sheet on the film with PET-MAD and D3, 16 runs (184 atoms): 386 to 922 s each on 4 vCPUs (AMD EPYC, Intel Xeon).", "r²SCAN+rVV10 relaxation of the stack in our DFT code, 16 runs (184 atoms): 56 to 193 s each on 16 vCPUs (AMD EPYC, Intel Xeon)."]}